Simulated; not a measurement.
{"material": "amorphous Si₅₆H₂₉N₁₅ at 2.368 g/cm³", "nominal_atomic_percent": {"H": 29.0, "N": 15.0, "Si": 56.0}, "how_its_cells_were_made": "Learned potentials (NEPs) cooled 6 melts of about 126 atoms (starting temperature 2600 to 3100 K) at 5.6 to 25 K/ps, at the stated density. Of several coolings of each, the amorphous one of lowest energy was annealed by the learned potential PET-MAD. The amorphous ones were 6 from NEP89. VASP, in r²SCAN+rVV10 without spin, then relaxed each glass's atoms at 0 K. Springs hindered gas molecules from forming while it was hot. The density is an input. So fast a quench leaves far more dangling bonds than a real film has, and the composition may really crystallise or unmix.", "cell": "Number 5 of 6. One cell's values scatter about the glass's.", "atoms_in_the_cell": {"H": 35, "N": 19, "Si": 69}, "structure": {"method": "A learned potential's quench, last relaxed in r²SCAN+rVV10 by our DFT code.", "cubic_cell_side_angstrom": 11.623, "positions_angstrom": {"H": [[7.99, 5.79, 9.89], [6.87, 8.11, 1.47], [1.88, 3.21, 1.38], [5.99, 3.94, 9.56], [11.46, 7.76, 4.43], [4.97, 7.93, 2.6], [9.4, 7.85, 10.16], [3.67, 2.22, 1.22], [3.02, 4.87, 2.29], [4.14, 2.13, 10.88], [8.37, 7.49, 0.46], [11.17, 9.16, 9.35], [2.24, 4.17, 4.69], [9.54, 6.67, 8.3], [6.27, 6.79, 10.88], [11.22, 5.26, 7.32], [7.48, 7.08, 3.62], [7.12, 0.26, 3.04], [6.52, 4.62, 7.13], [7.67, 6.53, 5.96], [5.0, 5.62, 9.9], [6.21, 1.65, 9.81], [3.38, 3.96, 0.15], [10.91, 7.89, 2.55], [2.32, 1.52, 4.05], [4.95, 6.18, 6.64], [10.83, 0.68, 11.31], [10.55, 3.63, 2.31], [5.53, 4.87, 0.28], [9.66, 11.62, 8.28], [11.52, 7.52, 11.12], [4.78, 5.56, 3.4], [6.96, 6.49, 8.01], [2.13, 7.6, 10.71], [9.11, 1.93, 6.88]], "N": [[10.92, 3.05, 8.23], [7.39, 3.0, 0.13], [10.28, 5.84, 1.02], [9.05, 4.51, 6.52], [10.18, 3.11, 11.0], [5.7, 3.33, 2.41], [0.62, 5.49, 3.06], [9.54, 5.49, 3.83], [7.65, 5.28, 1.76], [3.98, 2.29, 9.88], [8.34, 5.27, 10.68], [2.57, 7.37, 1.75], [8.11, 0.55, 10.78], [5.83, 0.88, 0.98], [11.22, 5.31, 9.87], [1.38, 3.21, 10.11], [6.92, 4.67, 4.49], [8.25, 2.87, 9.02], [1.33, 5.42, 0.33]], "Si": [[3.04, 8.17, 5.11], [7.65, 1.24, 9.26], [11.46, 6.07, 11.4], [3.45, 10.65, 2.32], [4.62, 9.46, 11.13], [0.26, 10.76, 3.95], [0.19, 9.47, 6.91], [0.97, 7.69, 8.0], [2.86, 7.82, 9.25], [3.54, 10.06, 9.2], [11.28, 2.7, 4.9], [4.18, 0.54, 3.91], [5.11, 8.63, 6.07], [4.82, 10.65, 7.32], [10.58, 7.86, 5.63], [0.78, 4.9, 4.75], [3.86, 3.55, 5.62], [2.4, 2.05, 9.25], [4.84, 1.88, 2.06], [6.33, 7.84, 7.86], [5.45, 10.79, 1.19], [11.35, 3.59, 9.8], [9.13, 10.39, 1.7], [8.64, 6.06, 0.56], [6.35, 11.55, 4.27], [10.62, 1.89, 0.53], [9.3, 3.18, 7.63], [8.82, 9.31, 5.43], [7.04, 11.44, 7.53], [1.89, 6.49, 6.21], [2.32, 4.48, 10.88], [2.61, 8.44, 0.37], [9.94, 11.32, 5.12], [1.91, 5.77, 1.93], [7.27, 1.38, 5.76], [2.06, 0.05, 0.68], [7.44, 1.35, 0.59], [10.64, 5.1, 2.54], [3.74, 5.38, 6.99], [6.52, 4.15, 1.11], [9.15, 10.75, 11.01], [8.55, 3.58, 10.61], [10.78, 11.52, 7.27], [11.32, 10.4, 10.15], [1.08, 1.98, 1.43], [0.12, 2.01, 7.05], [3.65, 5.65, 9.3], [7.45, 5.06, 6.09], [8.39, 8.92, 9.89], [6.21, 8.1, 10.18], [3.55, 8.3, 2.87], [9.17, 1.79, 4.37], [3.33, 0.26, 6.08], [8.09, 9.36, 7.64], [7.87, 5.67, 3.43], [11.08, 9.33, 2.3], [2.41, 2.19, 6.94], [5.36, 4.26, 3.86], [1.86, 10.12, 5.48], [10.2, 5.49, 5.5], [9.1, 1.06, 2.14], [1.8, 11.5, 9.91], [6.73, 9.29, 4.48], [0.73, 9.81, 0.48], [5.37, 2.73, 8.98], [7.04, 9.4, 2.17], [5.4, 2.23, 6.74], [0.9, 1.32, 3.58], [10.95, 6.21, 8.44]]}}, "density": {"method": "It's an input.", "g_per_cm3": 2.37}, "pressure": {"method": "The static pressure at that density, in r²SCAN+rVV10 by our DFT code.", "known_error": "It was within 1.5 GPa of VASP's in 19 films. It depends on the quench, and isn't a prediction of a deposited film's stress.", "gpa": 4.8}, "thermal_conductivity": {"method": "Calculated by the harmonic theory of Allen and Feldman, in r²SCAN+rVV10 without spin, by our plane-wave PAW DFT code. That relaxed the cell's atoms again at its volume, to 0.003 eV/Å, and found its force constants by perturbation theory, at 500 eV and the k-point (¼, ¼, ¼). They were interpolated to 4×4×4 wavevectors, with the long-ranged forces of the Born charges. A mode's diffusivity sums its couplings to the others by the heat flux, and we gave that sum's delta function a Gaussian's standard deviation of 1.3 meV, which is four spacings of the lower half of the modes. The modes have Bose–Einstein statistics, and the structure is frozen at every temperature. Anharmonicity, the long free paths of sound waves, any electrons' heat and a film's interfaces are left out.", "known_error": "It failed its check, and can read far too low. For 17 films of silicon nitride, silicon and carbon at room temperature, it gave a median 0.7 of the measured value, and 0.4 to 1.0 for eight in ten. It told them apart no better than one constant does. Hydrogenated silicon came out at a third of the measured value, and a bulk diamond-like carbon at under a tenth. Three carbon films read 0.8 to 1.5 at room temperature, and 0.4 to 0.9 at 100 K.", "cautions": ["Some of these results are doubtful; see the notes after them."], "at_300_k_w_per_m_k": 0.651, "along_x_y_and_z_at_300_k_w_per_m_k": [0.677, 0.525, 0.752], "by_temperature_w_per_m_k": {"100 K": 0.358, "150 K": 0.482, "200 K": 0.561, "250 K": 0.615, "300 K": 0.651, "400 K": 0.697, "500 K": 0.723, "600 K": 0.739}, "notes_on_the_results": {"cautions": ["In this cell, halving or doubling the Gaussian changes the value at 100 K by 11%."]}}, "dielectric_response": {"method": "Perturbation theory in r²SCAN+rVV10 by our DFT code, on a shifted 2×2×2 mesh, with the ions' part from the harmonic modes at Γ. One soft mode can dominate that part in a cell.", "known_error": "These weren't checked against measurements, and defect levels in a quenched cell's gap can inflate them. In 16 cells the electronic constant was a median 7% above that of a method in VASP, and the static one 11%.", "electronic_dielectric_constant": 11.8, "static_dielectric_constant": 16.9, "mean_born_charges_e": {"H": -0.63, "N": -3.07, "Si": 1.16}}, "run_times": ["r²SCAN+rVV10 relaxation, perturbation theory with a field and Allen–Feldman sums in our DFT code (123 atoms): 826 s on 16 vCPUs (AMD EPYC)."]}